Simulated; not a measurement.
{"formula": "Ca2Ir4AlGe3", "space_group": "P-4m2", "property": "relaxed structure and formation energy", "method": {"name": "r²SCAN", "program": "our DFT code", "known_error": "On alloys and other crystals with few anions or none in our tests, it missed measured formation enthalpies by 0.05 eV per atom and volumes by 1.5% on average. Its competing phases and elements may have used any of our builds. Put on one zero, their energies agreed within 0.13 meV per atom in nine of ten, but about one magnetic run in fifty ended in another state."}, "notes": ["A learned potential took the relaxation's first steps, and DFT finished it. No distortion of lower symmetry was looked for, except any that an order of spins or orbitals brings, so the crystal may be unstable against one.", "The values with spin–orbit coupling rest on a further run, with no atom moved. All the others leave it out. In our tests on six compounds, our DFT code and VASP differed by 0.01 eV per atom on average in the coupling's effect on the formation energy.", "The hull is built from a list of measured and predicted phases of these elements, in the same method. Most of those were relaxed by a learned potential and then loosely by DFT, which in a few left the potential's cell as it was.", "In our tests the cohesive energies of 22 transition metals missed by 0.4 eV per atom on average, and a compound carries its elements' errors in proportion.", "The states at the Fermi level are averaged over about 0.1 eV.", "A label such as Ir1 counts that element's sites, in the structure's order.", "The formation energy is relative to fcc Ca, fcc Ir, fcc Al and diamond Ge.", "Our list of phases has no other structure of this formula, so none was compared."], "structure": {"cell": {"a": 4.144, "c": 10.407}, "sites": [["Ca", "2g", 0, 0.5, 0.2454], ["Ir", "1a", 0, 0, 0], ["Ir", "1b", 0.5, 0.5, 0], ["Ir", "2g", 0, 0.5, 0.6337], ["Al", "1c", 0.5, 0.5, 0.5], ["Ge", "1d", 0, 0, 0.5], ["Ge", "2g", 0, 0.5, 0.8716]], "relaxed_in": "r²SCAN", "before_relaxation": {"source": "a calculated one from the Alexandria database", "space_group": "P-4m2", "cell": {"a": 4.184, "c": 10.48}, "sites": [["Ca", "2g", 0, 0.5, 0.2453], ["Ir", "1a", 0, 0, 0], ["Ir", "1b", 0.5, 0.5, 0], ["Ir", "2g", 0, 0.5, 0.6338], ["Al", "1c", 0.5, 0.5, 0.5], ["Ge", "1d", 0, 0, 0.5], ["Ge", "2g", 0, 0.5, 0.8712]]}}, "values": {"formation_energy_eV_per_atom": -0.765, "energy_above_hull_meV_per_atom": 37, "cohesive_energy_eV_per_atom": 5.55, "band_gap_eV": 0.0, "states_at_fermi_level_per_eV_per_atom": 0.38, "unenhanced_sommerfeld_coefficient_mJ_per_K2_per_mol_of_atoms": 0.9, "density_g_per_cm3": 10.16, "volume_Å3_per_atom": 17.87, "magnetic_order": "none", "formation_energy_with_spin_orbit_eV_per_atom": -0.743, "band_gap_with_spin_orbit_eV": 0.0, "states_at_fermi_level_with_spin_orbit_per_eV_per_atom": 0.4, "dimensions_of_bonding": 3, "is_polar": false, "nearest_neighbours_Å": {"Ir–Ge": 2.47, "Ir–Al": 2.5, "Ca–Ge": 3.17}, "neighbours": {"Ca": "6 Ge (4 at 3.17 and 2 at 3.36 Å), 8 Ir (4 at 3.19 and 4 at 3.29 Å) and 2 Al at 3.36 Å [1 more Ge at 3.89 Å]", "Ir1 and Ir2": "4 Ge at 2.47 Å, 4 Ir at 2.93 Å and 4 Ca at 3.29 Å", "Ir3": "3 Ge (1 at 2.48 and 2 at 2.50 Å), 2 Al at 2.50 Å and 4 Ca at 3.19 Å", "Al": "4 Ir at 2.50 Å, 4 Ge at 2.93 Å and 4 Ca at 3.36 Å [distorted cuboctahedron]", "Ge1": "4 Ir at 2.50 Å, 4 Al at 2.93 Å and 4 Ca at 3.36 Å [distorted cuboctahedron]", "Ge2": "5 Ir (4 at 2.47 and 1 at 2.48 Å) and 4 Ca at 3.17 Å"}, "shortest_distances_of_other_pairs_Å": {"Ge–Ge": 3.97}, "lowest_mixture_of_other_formulas": [{"formula": "Ca3Ir4Ge4", "space_group": "I-43m", "share_of_atoms": 0.55, "formation_energy_eV_per_atom": -0.747, "structure_is_from": "the Materials Project"}, {"formula": "CaIr2Ge2", "space_group": "I4/mmm", "share_of_atoms": 0.25, "formation_energy_eV_per_atom": -0.736, "structure_is_from": "the Materials Project"}, {"formula": "IrAl", "space_group": "Pm-3m", "share_of_atoms": 0.2, "formation_energy_eV_per_atom": -1.037, "structure_is_from": "the Materials Project"}], "energy_above_that_mixture_meV_per_atom": 37}, "notes_on_the_results": {"notes": ["No lower state came from starting with parallel or opposed spins."]}, "run_times": {"relaxation_and_ground_state": ["The learned potential PET-MAD, first guess at the structure, which DFT may not use (10 atoms): 14 s on 4 vCPUs (AMD EPYC).", "Our DFT code, r²SCAN single point, 8 runs (10 atoms): from 17 s (196 k-points, light settings) to 49 s (196 k-points, spin-polarised, light settings) on 4 vCPUs (Intel Xeon), summing to 4.4 min.", "Our DFT code, r²SCAN single point, 4 runs (20 atoms, spin-polarised, light settings): from 28 s to 56 s (both of those: 108 k-points) on 16 vCPUs (Intel Xeon), summing to 2.4 min.", "Our DFT code, r²SCAN relaxation (10 atoms, 256 k-points, 5 steps): 8 s on 16 vCPUs (AMD EPYC).", "Our DFT code, r²SCAN single point with band energies (10 atoms, 256 k-points, bands at 126 k-points): 8 s on 16 vCPUs (AMD EPYC).", "Our DFT code, r²SCAN single point with density of states (10 atoms, 147 k-points, 1,176-point k-mesh for the density of states): 65 s on 4 vCPUs (Intel Xeon).", "Our DFT code, r²SCAN+SOC single point with density of states (10 atoms, 147 k-points, 1,176-point k-mesh for the density of states): 51 s on 16 vCPUs (Intel Xeon).", "Together these used 79 vCPU-minutes."]}}